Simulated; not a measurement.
{"series": "β-Hydride elimination from Et in MEtCl2, in the gas", "what_changes": "the central atom, M", "about": "These values are gathered from the members' own records, and the series may have further members that aren't given here. A pair of members is compared in the methods that have both. The methods disagree on it if two put it in opposite orders, each by more than any stated margin, and it's otherwise too close to tell if one is within that margin. Signs are counted likewise. A percentage is null where the mean size is within the margin. Agreement between methods doesn't show that they're right.", "quantities": [{"quantity": "the reaction's enthalpy at 298 K, in kJ/mol", "methods_and_checks": ["Single points, in Gaussian bases, on PBE0-D3(BJ) structures, with shared vibrational and spin–orbit terms. CCSD(T) is in a triple-zeta basis, with MP2's correction to quadruple zeta. A member may never have been made. The check that follows covers only the members that are marked as within it. On 16 measured enthalpies of reductive elimination (of H2, CH4, SiH4 or a halogen, mostly from groups 13 and 14), ωB97M-V is off by a mean of 11 kJ/mol (3.7%), and passes the marks that were set beforehand."], "members": [{"member": "BEtCl2", "ωB97M-V": 146.5, "PBE0-D3(BJ)": 160.4, "r²SCAN-D4": 152.5, "ωB97M(2)": 146.5, "CCSD(T)": 139.3}, {"member": "AlEtCl2", "ωB97M-V": 130.3, "PBE0-D3(BJ)": 144.6, "r²SCAN-D4": 136.7, "ωB97M(2)": 130.0, "CCSD(T)": 123.7}, {"member": "GaEtCl2", "ωB97M-V": 124.8, "PBE0-D3(BJ)": 139.9, "r²SCAN-D4": 131.8, "ωB97M(2)": 127.6, "CCSD(T)": 124.3}, {"member": "InEtCl2", "ωB97M-V": 111.6, "PBE0-D3(BJ)": 127.3, "r²SCAN-D4": 119.5, "ωB97M(2)": 115.7, "CCSD(T)": 113.1}], "agreement": {"margin": 4.0, "all methods": {"on_each_member's_sign": {"agree": 4, "disagree": 0}, "on_each_pair's_order": {"agree": 5, "disagree": 0, "too_close_to_tell": 1}}, "PBE0-D3(BJ) against ωB97M-V": {"on_each_member's_sign": {"agree": 4, "disagree": 0}, "on_each_pair's_order": {"agree": 6, "disagree": 0}, "mean_difference": 14.8, "mean_absolute_difference_as_percent_of_the_mean_size": 11.5, "mean_absolute_difference_in_changes_between_members_as_percent_of_their_mean_size": 5.6}, "r²SCAN-D4 against ωB97M-V": {"on_each_member's_sign": {"agree": 4, "disagree": 0}, "on_each_pair's_order": {"agree": 6, "disagree": 0}, "mean_difference": 6.82, "mean_absolute_difference_as_percent_of_the_mean_size": 5.3, "mean_absolute_difference_in_changes_between_members_as_percent_of_their_mean_size": 5.7}, "ωB97M(2) against ωB97M-V": {"on_each_member's_sign": {"agree": 4, "disagree": 0}, "on_each_pair's_order": {"agree": 5, "disagree": 0, "too_close_to_tell": 1}, "mean_difference": 1.65, "mean_absolute_difference_as_percent_of_the_mean_size": 1.4, "mean_absolute_difference_in_changes_between_members_as_percent_of_their_mean_size": 14.5}, "CCSD(T) against ωB97M-V": {"on_each_member's_sign": {"agree": 4, "disagree": 0}, "on_each_pair's_order": {"agree": 5, "disagree": 0, "too_close_to_tell": 1}, "mean_difference": -3.2, "mean_absolute_difference_as_percent_of_the_mean_size": 3.1, "mean_absolute_difference_in_changes_between_members_as_percent_of_their_mean_size": 29.2}}}, {"quantity": "the saddle point's enthalpy over the separate reactants at 298 K, in kJ/mol", "methods_and_checks": ["Single points, in Gaussian bases, on PBE0-D3(BJ) structures, with shared vibrational and spin–orbit terms. CCSD(T) is in a triple-zeta basis, with MP2's correction to quadruple zeta. A member may never have been made. The check that follows covers only the members that are marked as within it. A check on 9 measured activation energies (of β-hydride elimination from alkyls of B, Al and Ga, and of the decay of SiH4, Si2H6 and GeH4) missed its marks, as only 5 gave a saddle in PBE0. With ωB97M-V added for such saddles, 9 of the same cases give one, and ωB97M-V is off by a mean of 10 kJ/mol (6.3%), and most on Si2H6, whose saddle lies under its products. Its changes between like molecules are 83% off, and too few are clear for a verdict."], "members": [{"member": "BEtCl2", "note": "It's within the check.", "ωB97M-V": 181.0, "PBE0-D3(BJ)": 177.7, "r²SCAN-D4": 178.0, "ωB97M(2)": 186.1, "CCSD(T)": 186.0}, {"member": "AlEtCl2", "note": "It's within the check.", "ωB97M-V": 154.5, "PBE0-D3(BJ)": 148.1, "r²SCAN-D4": 137.6, "ωB97M(2)": 159.7, "CCSD(T)": 157.5}, {"member": "GaEtCl2", "note": "It's within the check.", "ωB97M-V": 197.7, "PBE0-D3(BJ)": 194.1, "r²SCAN-D4": 185.0, "ωB97M(2)": 199.3, "CCSD(T)": 197.2}, {"member": "InEtCl2", "ωB97M-V": 204.3, "PBE0-D3(BJ)": 204.5, "r²SCAN-D4": 195.8, "ωB97M(2)": 206.5, "CCSD(T)": 208.1}], "agreement": {"margin": 4.0, "all methods": {"on_each_member's_sign": {"agree": 4, "disagree": 0}, "on_each_pair's_order": {"agree": 6, "disagree": 0}}, "PBE0-D3(BJ) against ωB97M-V": {"on_each_member's_sign": {"agree": 4, "disagree": 0}, "on_each_pair's_order": {"agree": 6, "disagree": 0}, "mean_difference": -3.28, "mean_absolute_difference_as_percent_of_the_mean_size": 1.8, "mean_absolute_difference_in_changes_between_members_as_percent_of_their_mean_size": 12.1}, "r²SCAN-D4 against ωB97M-V": {"on_each_member's_sign": {"agree": 4, "disagree": 0}, "on_each_pair's_order": {"agree": 6, "disagree": 0}, "mean_difference": -10.3, "mean_absolute_difference_as_percent_of_the_mean_size": 5.6, "mean_absolute_difference_in_changes_between_members_as_percent_of_their_mean_size": 27.6}, "ωB97M(2) against ωB97M-V": {"on_each_member's_sign": {"agree": 4, "disagree": 0}, "on_each_pair's_order": {"agree": 6, "disagree": 0}, "mean_difference": 3.52, "mean_absolute_difference_as_percent_of_the_mean_size": 1.9, "mean_absolute_difference_in_changes_between_members_as_percent_of_their_mean_size": 8.2}, "CCSD(T) against ωB97M-V": {"on_each_member's_sign": {"agree": 4, "disagree": 0}, "on_each_pair's_order": {"agree": 6, "disagree": 0}, "mean_difference": 2.82, "mean_absolute_difference_as_percent_of_the_mean_size": 1.7, "mean_absolute_difference_in_changes_between_members_as_percent_of_their_mean_size": 10.4}}}]}